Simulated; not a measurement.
{"formula": "La2OSeF2", "space_group": "P6_3/m", "property": "refractive index and optical absorption", "method": {"name": "r²SCAN by independent particles, moved to HSE06's gap, without excitons, local fields, phonons or spin–orbit coupling", "program": "dft", "known_error": "In our tests on 54 crystals with direct gaps over 1.2 eV, it missed the refractive index measured below the gap by 3% on average, while Abbe numbers were about a quarter too high, and absorption near the edge was often only half the measured."}, "notes": ["r²SCAN misplaces the f levels of La, so the transitions from or to them are unreliable.", "The onsets share the error of HSE06's gap. In our tests on 150 semiconductors to which it gave 1 to 4 eV, HSE06 missed the measured gap by 0.3 eV on average, and was up to about 1 eV too narrow in ionic ones.", "The remaining notes are on the crystal's structure and ground state.", "The gap in r²SCAN is typically 20 to 30% too narrow, by our tests."], "caution": "Some of these results are doubtful; see the notes after them.", "structure": {"cell": {"a": 14.088, "c": 3.992}, "sites": [["La", "6h", 0.0536, 0.2894, 0.25], ["La", "6h", 0.1195, 0.6035, 0.25], ["O", "6h", 0.4286, 0.0156, 0.25], ["Se", "6h", 0.4852, 0.282, 0.25], ["F", "6h", 0.068, 0.752, 0.25], ["F", "6h", 0.2114, 0.1098, 0.25]], "relaxed_in": "r²SCAN", "starting_structure": "a calculated one from the Open Quantum Materials Database"}, "values": {"refractive_index_at_long_wavelengths": 2.11, "electronic_permittivity": 4.44, "refractive_index_at_589_nm": 2.18, "refractive_index_at_589_nm_by_polarisation": {"across c": 2.15, "along c": 2.25}, "birefringence_at_long_wavelengths": 0.085, "birefringence_at_589_nm": 0.105, "abbe_number": 20, "onset_of_direct_absorption_at_1_per_μm_eV": 3.8, "onset_above_band_gap_eV": 0.2, "onset_of_direct_absorption_at_10_per_μm_eV": 4.23, "direct_absorption_at_589_nm_per_μm": 0, "efficiency_of_an_ideal_solar_cell_0.5_μm_thick_by_direct_absorption_percent": 0.3}, "ground_state": {"method": "r²SCAN", "program": "dft", "energy_above_hull_meV_per_atom": 0, "magnetic_order": "none"}, "notes_on_the_results": {"notes": ["Every transition is moved up by 0.61 eV, which makes the least direct gap 3.59 eV, as in HSE06. That is also its band gap.", "The transition across r²SCAN's least direct gap, at Γ, is forbidden or nearly so: its Kane energy 2|p|²/m is under 0.01 eV. The first transition at that point whose mean Kane energy is 1 eV or more lies 0.32 eV higher.", "Some polarisation reaches 1 per μm at 3.78 eV, and at 4.01 eV all of them do, a spread of 0.23 eV. By axis, it is first reached at 4.01 eV across c and 3.78 eV along c.", "Up to 11 eV, the mean ε₂, smoothed by 0.1 eV, has peaks of 4.9 at 5.4 eV, 5.2 at 6.5 eV, 5.7 at 7.4 eV and 3.6 at 10.3 eV.", "Spin–orbit coupling, which is left out, narrows the band gap by 0.10 eV, and may move the onsets by as much."]}, "run_times": {"this_property": ["HSE06 single point with band energies (36 atoms, 24 k-points, bands at 3 k-points): 50 s on 32 vCPUs (AMD EPYC).", "r²SCAN single point with independent-particle optics (36 atoms, 28 k-points, 451 bands, k·p interpolation between the k-points): 6.7 min on 4 vCPUs (Intel Xeon).", "r²SCAN single point with independent-particle optics (36 atoms, 28 k-points, 1 k-point for the optics, 208 empty bands): 2.2 min on 4 vCPUs (Intel Xeon).", "Together these used 62 vCPU-minutes."]}}